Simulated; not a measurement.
{"formula": "Pr2Ti3O8Cl2", "space_group": "Pbcn", "property": "electric field gradients and quadrupole couplings", "method": {"name": "r²SCAN", "program": "our DFT code", "known_error": "In our tests on 74 crystals, 83 quadrupole couplings of various elements lay typically 10% from the measured ones, and within 25% four times in five, though small ones can be far off."}, "notes": ["The gradients are for atoms at rest. Vzz is the tensor's principal value of largest size. A coupling is the size of eQVzz/h, for the isotope's tabulated quadrupole moment Q (Stone, IAEA, INDC(NDS)-0833, 2021). A site's number counts its element's sites in the structure's order.", "Any hyperfine field from the 4f moments of Pr is left out.", "The remaining notes are on the crystal's structure and ground state.", "Pr is calculated as trivalent, with its 4f electrons held in the core, so their moment and levels are left out. Its PAW file is pslibrary's, regenerated with an added f projector that was set by agreement with VASP.", "Pr's filled 4f level can really lie above the anions' bands, and narrow the gap greatly.", "The gap in r²SCAN is usually too narrow, unless a real 4f level lies inside it."], "caution": "Some of these results are doubtful; see the notes after them.", "values": {"sites": {"Pr": {"Vzz_1e21_V_per_m2": null}, "Ti1": {"Vzz_1e21_V_per_m2": -5.57, "asymmetry": 0.13, "isotope": "49Ti", "quadrupole_coupling_size_MHz": 33.3, "highest_NQR_line_MHz": 7.12}, "Ti2": {"Vzz_1e21_V_per_m2": 2.98, "asymmetry": 0.89, "isotope": "49Ti", "quadrupole_coupling_size_MHz": 17.8, "highest_NQR_line_MHz": 3.49}, "O1": {"Vzz_1e21_V_per_m2": 3.01, "asymmetry": 0.18, "isotope": "17O", "quadrupole_coupling_size_MHz": 1.86, "highest_NQR_line_MHz": 0.556}, "O2": {"Vzz_1e21_V_per_m2": -0.37, "asymmetry": 0.57, "isotope": "17O", "quadrupole_coupling_size_MHz": 0.231, "highest_NQR_line_MHz": 0.066}, "O3": {"Vzz_1e21_V_per_m2": -1.35, "asymmetry": 0.65, "isotope": "17O", "quadrupole_coupling_size_MHz": 0.833, "highest_NQR_line_MHz": 0.233}, "O4": {"Vzz_1e21_V_per_m2": 1.29, "asymmetry": 0.52, "isotope": "17O", "quadrupole_coupling_size_MHz": 0.796, "highest_NQR_line_MHz": 0.228}, "Cl": {"Vzz_1e21_V_per_m2": -3.64, "asymmetry": 0.94, "Vzz_axis": "at 59° to its shortest bond (to Pr)", "isotope": "35Cl", "quadrupole_coupling_size_MHz": 7.19, "highest_NQR_line_MHz": 4.09}}}, "structure": {"cell": {"a": 14.832, "b": 11.682, "c": 5.051}, "sites": [["Pr", "8d", 0.1613, 0.1377, 0.0218], ["Ti", "4c", 0, 0.5906, 0.25], ["Ti", "8d", 0.1625, 0.4237, 0.1283], ["O", "8d", 0.0766, 0.4552, 0.4377], ["O", "8d", 0.081, 0.3198, 0.9252], ["O", "8d", 0.2202, 0.3, 0.2482], ["O", "8d", 0.237, 0.4693, 0.8291], ["Cl", "8d", 0.0748, 0.1039, 0.5169]], "relaxed_in": "r²SCAN", "starting_structure": "a calculated one from the Materials Project"}, "ground_state": {"method": "r²SCAN", "program": "our DFT code", "energy_above_hull_meV_per_atom": 0, "magnetic_order_without_4f_moments": "none"}, "notes_on_the_results": {"notes": ["In 10²¹ V/m², Vzz comes out as +5.37 (asymmetry 0.82) at Pr. That isn't given as a value, since the 4f electrons are frozen as a round shell, which leaves out their own gradient.", "By Löwdin's projections, Cl's p orbital along the axis of Vzz holds 1.86 electrons, and the two across it 1.81 each on average. These counts move charge from anions to cations, so they compare only between sites with like neighbours, and to about 0.03 electron. In our tests an imbalance of under 0.2 electron followed the gradient poorly.", "Where the asymmetry is near 1, Vzz's sign and axis say little."]}, "run_times": {"this_property": ["Our DFT code, r²SCAN single point with electric field gradients (60 atoms, 60 k-points): 32 s on 16 vCPUs (AMD EPYC).", "Our DFT code, r²SCAN single point (60 atoms, 60 k-points): 68 s on 16 vCPUs (AMD EPYC).", "Together these used 27 vCPU-minutes."]}}